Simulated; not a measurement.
{"formula": "FeOs2O8", "space_group": "P-3", "property": "magnetic ground state among collinear orders", "method": {"name": "r²SCAN+rVV10", "program": "dft", "known_error": "On oxides and halides that come out as metals without a U in our tests, it told rightly whether a magnet has a net moment or is an antiferromagnet in 25 of 44, and gave moments to 32 of 38 that have no magnetic order. Its competing phases and elements may have used any of our builds. Put on one zero, their energies agreed within 0.13 meV per atom in nine of ten, but about one magnetic run in fifty ended in another state."}, "notes": ["The moments are spins alone, and a site's is that within a sphere whose radius is about 0.4 of its atom's shortest bond. That holds only a third to three quarters of a 4d or 5d ion's spin.", "A label such as O1 counts that element's sites, in the structure's order.", "The values with spin–orbit coupling rest on a further run, with no atom moved and the spins started along c. All the others leave it out.", "Without a U, r²SCAN+rVV10 can turn an insulating oxide or halide with moments into a metal.", "The magnetic orders were compared without spin–orbit coupling, which is strong on Os, and can change which is lowest.", "r²SCAN+rVV10 can give a metal moments that are too large, or that the real one lacks, and can choose the wrong order."], "caution": "Some of these results are doubtful; see the notes after them.", "structure": {"cell": {"a": 5.144, "c": 6.994}, "sites": [["Fe", "1a", 0, 0, 0], ["Os", "2d", "1/3", "2/3", 0.2627], ["O", "2d", "1/3", "2/3", 0.5069], ["O", "6g", 0.0397, 0.3302, 0.1658]], "relaxed_in": "r²SCAN+rVV10", "starting_structure": "a calculated one, made by putting other elements into a structure from the Materials Project or the Crystallography Open Database and relaxing it with the learned potential PET-OMat"}, "values": {"magnetic_order": "ferrimagnetic", "kind_of_order_is_decided_in_this_method": false, "net_moment_μB_per_formula_unit": 2.0, "magnetisation_T": 0.15, "site_moments_μB": {"Fe": 3.48, "Os": -0.34, "O1": -0.09, "O2": -0.03}, "spin_polarisation_at_fermi_level_percent": -100, "whole_band_gap_of_the_insulating_spin_eV": 2.06, "with_spin_orbit": {"sizes_of_spin_moments_μB": {"Fe": 3.48, "Os": 0.33}, "net_spin_moment_μB_per_formula_unit": 2.04}, "without_it_on_the_same_k_points": {"sizes_of_spin_moments_μB": {"Fe": 3.48, "Os": 0.34}, "net_spin_moment_μB_per_formula_unit": 2.0}, "list_of_orders": [{"order": "parallel spins on Fe with Os opposed", "energy_meV_per_magnetic_atom": 0}, {"order": "spins opposed in none of the Fe–Fe pairs at 5.14 Å and all at 6.99 Å", "energy_meV_per_magnetic_atom": 2.5}, {"order": "spins opposed in 1/3 of the Fe–Fe pairs at 5.14 Å and half at 6.99 Å", "energy_meV_per_magnetic_atom": 160}, {"order": "spins opposed in 2/3 of the Fe–Fe pairs at 5.14 Å and none at 6.99 Å", "energy_meV_per_magnetic_atom": 301}]}, "ground_state": {"method": "r²SCAN+rVV10", "program": "dft", "energy_above_hull_meV_per_atom": 164}, "notes_on_the_results": {"notes": ["By their coarse meshes of k-points, the list's energies can be several meV off.", "The polarisation is averaged over about 0.1 eV, and is negative since it favours the minority spin.", "The magnetic order is undecided, since the lowest states are too close to rank with confidence. One of them has opposed spins and no net moment, and the values are for another.", "No state is clearly lower than this one, of those found from 21 collinear starts. The list's distances and energies, per Fe, are from rougher runs with fewer k-points, on the structure relaxed from parallel spins. The list leaves out further states, from +301 up.", "It is a half-metal, with its gap in the majority spin."]}}